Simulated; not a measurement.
{"formula": "Y2Ni4CuP3", "space_group": "P-4m2", "property": "relaxed structure and formation energy", "method": {"name": "r²SCAN", "program": "dft", "known_error": "On compounds other than oxides and halides in our tests, it missed measured formation enthalpies by 0.06 eV per atom and volumes by 1.6% on average. Its competing phases and elements may have used any of our builds. Put on one zero, their energies agreed within 0.13 meV per atom in nine of ten, but about one magnetic run in fifty ended in another state."}, "notes": ["A learned potential took the relaxation's first steps, and DFT finished it. No distortion of lower symmetry was looked for, except any that an order of spins or orbitals brings, so the crystal may be unstable against one.", "The hull is built from a list of measured and predicted phases of these elements, in the same method. Most of those were relaxed by a learned potential and then loosely by DFT, which in a few left the potential's cell as it was.", "In our tests the cohesive energies of 22 transition metals missed by 0.4 eV per atom on average, and a compound carries its elements' errors in proportion.", "The states at the Fermi level are averaged over about 0.1 eV.", "A label such as Ni1 counts that element's sites, in the structure's order.", "Our list of phases has no other structure of this formula, so none was compared."], "values": {"formation_energy_eV_per_atom": -0.952, "energy_above_hull_meV_per_atom": 45, "cohesive_energy_eV_per_atom": 5.04, "band_gap_eV": 0.0, "states_at_fermi_level_per_eV_per_atom": 0.46, "unenhanced_sommerfeld_coefficient_mJ_per_K2_per_mol_of_atoms": 1.08, "density_g_per_cm3": 6.7, "volume_Å3_per_atom": 14.1, "magnetic_order": "none", "dimensions_of_bonding": 3, "is_polar": false, "nearest_neighbours_Å": {"Ni–P": 2.21, "Ni–Cu": 2.29, "Y–P": 2.96}, "neighbours": {"Y": "6 P (4 at 2.96 and 2 at 3.04 Å), 8 Ni (4 at 2.99 and 4 at 3.01 Å) and 2 Cu at 3.04 Å [YP₆ trigonal prism; 1 more P at 3.51 Å]", "Ni1 and Ni2": "4 P at 2.31 Å, 4 Ni at 2.76 Å and 4 Y at 3.01 Å [NiP₄ tetrahedron, angles 106 to 116°]", "Ni3": "3 P (1 at 2.21 and 2 at 2.29 Å), 2 Cu at 2.29 Å and 4 Y at 2.99 Å", "Cu": "4 Ni at 2.29 Å, 4 P at 2.76 Å and 4 Y at 3.04 Å", "P1": "4 Ni at 2.29 Å, 4 Cu at 2.76 Å and 4 Y at 3.04 Å [distorted PNi₄Cu₄Y₄ cuboctahedron]", "P2": "5 Ni (1 at 2.21 and 4 at 2.31 Å) and 4 Y at 2.96 Å"}, "shortest_distances_of_other_pairs_Å": {"Y–Y": 3.91, "Cu–Cu": 3.91}, "lowest_mixture_of_other_formulas": [{"formula": "Y6Ni20P13", "space_group": "P-6", "share_of_atoms": 0.557, "formation_energy_eV_per_atom": -0.968, "structure_is_from": "the Materials Project"}, {"formula": "YNiP", "space_group": "P6_3/mmc", "share_of_atoms": 0.343, "formation_energy_eV_per_atom": -1.334, "structure_is_from": "the Materials Project"}, {"formula": "Cu", "share_of_atoms": 0.1}], "energy_above_that_mixture_meV_per_atom": 45}, "structure": {"cell": {"a": 3.907, "c": 9.235}, "sites": [["Y", "2g", 0, 0.5, 0.2478], ["Ni", "1a", 0, 0, 0], ["Ni", "1b", 0.5, 0.5, 0], ["Ni", "2g", 0, 0.5, 0.6284], ["Cu", "1c", 0.5, 0.5, 0.5], ["P", "1d", 0, 0, 0.5], ["P", "2g", 0, 0.5, 0.8675]], "relaxed_in": "r²SCAN", "before_relaxation": {"source": "a calculated one from the Alexandria database", "space_group": "P-4m2", "cell": {"a": 3.928, "c": 9.321}, "sites": [["Y", "2g", 0, 0.5, 0.2478], ["Ni", "1a", 0, 0, 0], ["Ni", "1b", 0.5, 0.5, 0], ["Ni", "2g", 0, 0.5, 0.6295], ["Cu", "1c", 0.5, 0.5, 0.5], ["P", "1d", 0, 0, 0.5], ["P", "2g", 0, 0.5, 0.8669]]}}, "notes_on_the_results": {"notes": ["Through its 6 P, Y shares faces with 2 Y, edges with 2 Y, 9 Ni and 2 Cu, and corners with 8 Y (Y–P–Y 126 to 138°), 10 Ni and 4 Cu. Through their 4 P, Ni1 and Ni2 each share edges with 4 Y and 4 Ni, and corners with 8 Y and 8 Ni (Ni–P–Ni 116 to 122°). Through its 3 P, Ni3 shares edges with 5 Y and 2 Cu, and corners with 2 Y, 10 Ni (Ni–P–Ni 106 to 122°) and 4 Cu. Through its 4 P, Cu shares edges with 4 Y, 4 Ni and 4 Cu, and corners with 8 Y, 8 Ni and 4 Cu (Cu–P–Cu 180°).", "The formation energy is relative to hcp Y (ferromagnetic in r²SCAN, unlike the real metal; the moments lower that metal by about 40 meV per Y atom), ferromagnetic fcc Ni, fcc Cu and black P (measured enthalpies usually start from red P or else from white P, which lies higher).", "No lower state came from starting with parallel or opposed spins."]}, "run_times": {"relaxation_and_ground_state": ["The learned potential PET-OMat, first guess at the structure, which DFT may not use (10 atoms): 11 s on 4 vCPUs (AMD EPYC).", "r²SCAN single point, 11 runs: from 12 s (10 atoms, 256 k-points, light settings) to 51 s (20 atoms, 128 k-points, spin-polarised, light settings) on 4 vCPUs (AMD EPYC), summing to 4.7 min.", "r²SCAN single point (20 atoms, 128 k-points, spin-polarised, light settings): 22 s on 16 vCPUs (AMD EPYC).", "r²SCAN relaxation (10 atoms, 256 k-points, 5 steps): 27 s on 4 vCPUs (AMD EPYC).", "r²SCAN single point with band energies (10 atoms, 294 k-points, bands at 160 k-points): 12 s on 16 vCPUs (AMD EPYC).", "Together these used 30 vCPU-minutes."]}}